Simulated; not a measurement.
{"formula": "Hf6Fe5Cu", "space_group": "Immm", "property": "relaxed structure and formation energy", "method": {"name": "r²SCAN", "program": "our DFT code", "known_error": "On magnetic metals in our tests, it missed measured formation enthalpies by 0.08 eV per atom and volumes by 2% on average. Its competing phases and elements may have used any of our builds. Put on one zero, their energies agreed within 0.13 meV per atom in nine of ten, but about one magnetic run in fifty ended in another state."}, "notes": ["A learned potential took the relaxation's first steps, and DFT finished it. No distortion of lower symmetry was looked for, except any that an order of spins or orbitals brings, so the crystal may be unstable against one.", "The values with spin–orbit coupling rest on a further run, with no atom moved and the spins started along c. All the others leave it out. In our tests on six compounds, our DFT code and VASP differed by 0.01 eV per atom on average in the coupling's effect on the formation energy.", "The hull is built from a list of measured and predicted phases of these elements, in the same method. Most of those were relaxed by a learned potential and then loosely by DFT, which in a few left the potential's cell as it was.", "In our tests the cohesive energies of 22 transition metals missed by 0.4 eV per atom on average, and a compound carries its elements' errors in proportion.", "The states at the Fermi level are averaged over about 0.1 eV.", "A label such as Hf1 counts that element's sites, in the structure's order.", "The formation energy is relative to hcp Hf, ferromagnetic bcc Fe and fcc Cu.", "Our list of phases has no other structure of this formula, so none was compared.", "r²SCAN puts the magnetic metals Cr, Fe and Co too low in energy beside many of their compounds, so one that has been made can seem unstable, most of all where that element is among its competing phases. In our tests, the formation energies of CoSb, Co₂P, Zr₂Co, HfCo₂, FeGe, FeSi and Cr₃Si lay about 0.1 to 0.2 eV per atom above measured ones, but those of Pt's alloys with Cr or Fe (CrPt₃, FePt, FePt₃ and Fe₃Pt) lay about as far below.", "r²SCAN can give a metal moments that are too large, or that the real one lacks, and can choose the wrong order."], "values": {"formation_energy_eV_per_atom": -0.12, "energy_above_hull_meV_per_atom": 78, "cohesive_energy_eV_per_atom": 5.57, "band_gap_eV": 0.0, "states_at_fermi_level_per_eV_per_atom": 0.43, "unenhanced_sommerfeld_coefficient_mJ_per_K2_per_mol_of_atoms": 1.01, "density_g_per_cm3": 12.48, "volume_Å3_per_atom": 15.68, "magnetic_order": "antiferromagnetic", "kind_of_order_is_decided_in_this_method": true, "net_moment_μB_per_formula_unit": 0.0, "formation_energy_with_spin_orbit_eV_per_atom": -0.131, "band_gap_with_spin_orbit_eV": 0.0, "states_at_fermi_level_with_spin_orbit_per_eV_per_atom": 0.44, "dimensions_of_bonding": 3, "is_polar": false, "nearest_neighbours_Å": {"Hf–Fe": 2.7, "Hf–Cu": 2.75}, "neighbours": {"Hf1": "6 Fe (4 at 2.71 and 2 at 2.75 Å), 2 Cu at 2.75 Å and 6 Hf (1 at 3.07, 1 at 3.18 and 4 at 3.19 Å)", "Hf2": "7 Fe at 2.70 to 2.75 Å, 1 Cu at 2.76 Å and 6 Hf at 3.10 to 3.19 Å", "Fe1": "8 Hf (4 at 2.71 and 4 at 2.75 Å), 2 Cu at 3.12 Å and 4 Fe at 3.17 Å", "Fe2": "8 Hf (2 at 2.71 and 6 at 2.72 Å) and 6 Fe (2 at 3.12 and 4 at 3.17 Å)", "Fe3": "8 Hf (2 at 2.70, 4 at 2.74 and 2 at 2.75 Å), 4 Fe (2 at 3.12 and 2 at 3.17 Å) and 2 Cu at 3.17 Å", "Cu": "8 Hf (4 at 2.75 and 4 at 2.76 Å) and 6 Fe (2 at 3.12 and 4 at 3.17 Å)"}, "lowest_mixture_of_other_formulas": [{"formula": "HfFe2", "space_group": "Fd-3m", "share_of_atoms": 0.625, "formation_energy_eV_per_atom": -0.256, "structure_is_from": "the Materials Project"}, {"formula": "Hf2Cu", "space_group": "I4/mmm", "share_of_atoms": 0.25, "formation_energy_eV_per_atom": -0.153, "structure_is_from": "the Materials Project"}, {"formula": "Hf", "share_of_atoms": 0.125}], "energy_above_that_mixture_meV_per_atom": 78}, "structure": {"cell": {"a": 4.481, "b": 6.247, "c": 13.44}, "sites": [["Hf", "4g", 0, 0.2454, 0], ["Hf", "8l", 0, 0.2518, 0.3313], ["Fe", "2b", 0, 0.5, 0.5], ["Fe", "4i", 0, 0, 0.1664], ["Fe", "4j", 0.5, 0, 0.3332], ["Cu", "2c", 0.5, 0.5, 0]], "relaxed_in": "r²SCAN", "before_relaxation": {"source": "a calculated one from the Alexandria database", "space_group": "Immm", "cell": {"a": 4.471, "b": 6.266, "c": 13.427}, "sites": [["Hf", "4g", 0, 0.2462, 0], ["Hf", "8l", 0, 0.2512, 0.3316], ["Fe", "2b", 0, 0.5, 0.5], ["Fe", "4i", 0, 0, 0.166], ["Fe", "4j", 0.5, 0, 0.3321], ["Cu", "2c", 0.5, 0.5, 0]]}}, "notes_on_the_results": {"notes": ["The relaxed crystal is itself among the listed phases, one from Alexandria."]}, "run_times": {"relaxation_and_ground_state": ["The learned potential PET-OMat, first guess at the structure, which DFT may not use (12 atoms): 8 s on 4 vCPUs (AMD EPYC).", "Our DFT code, r²SCAN single point, 2 runs (12 atoms, spin-polarised): 14 s (48 k-points) and 2.0 min (480 k-points) on 4 vCPUs.", "Our DFT code, r²SCAN relaxation, 3 runs (12 atoms): from 4 s (192 k-points, 7 steps) to 5 s (480 k-points, spin-polarised, 5 steps) on one H100 GPU, summing to 15 s.", "Our DFT code, r²SCAN single point, 32 runs: from 9 s (12 atoms, 200 k-points, light settings) to 12 min (24 atoms, 120 k-points, spin-polarised, light settings) on 4 vCPUs, summing to 74 min.", "Our DFT code, r²SCAN single point, 3 runs (24 atoms, 100 k-points, spin-polarised, light settings): 21 to 61 s each on 16 vCPUs, summing to 2.3 min.", "Our DFT code, r²SCAN single point, 2 runs (24 atoms, spin-polarised, light settings): 5 s (96 k-points) and 5 s (120 k-points) on one H100 GPU.", "Our DFT code, r²SCAN single point (12 atoms, 144 k-points, spin-polarised, light settings): 53 s on 4 vCPUs (Intel Xeon 6975P-C).", "Our DFT code, r²SCAN relaxation, 2 runs (spin-polarised): 3.3 min (24 atoms, 96 k-points, 5 steps) and 3.8 min (12 atoms, 200 k-points, 11 steps) on 4 vCPUs (Intel Xeon).", "Our DFT code, r²SCAN relaxation, 2 runs (24 atoms, 120 k-points, spin-polarised, 5 steps): 90 to 95 s each on 16 vCPUs (AMD EPYC).", "Our DFT code, r²SCAN single point with band energies (24 atoms, 252 k-points, bands at 133 k-points, spin-polarised): 3.1 min on 16 vCPUs (AMD EPYC).", "Our DFT code, r²SCAN single point with density of states (24 atoms, 64 k-points, 512-point k-mesh for the density of states, spin-polarised): 2.3 min on 4 vCPUs (AMD EPYC 9R45).", "Our DFT code, r²SCAN+SOC single point with density of states (24 atoms, 64 k-points, 512-point k-mesh for the density of states): 4.1 min on 16 vCPUs (AMD EPYC).", "Together these used 9.1 vCPU-hours and 25 s of an H100."]}}